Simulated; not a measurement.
{"material": "amorphous Zr₀.₆Si₀.₄O₂ on monolayer WSe₂", "family": "amorphous insulators on monolayer channels", "design": {"channel": "WSe2", "host": "Zr", "guest": "Si", "share": 0.4, "nitrogen": 0}, "what": "one periodic stack of amorphous Zr₀.₆Si₀.₄O₂ and monolayer WSe₂, with two interfaces", "formula": "W12Zr25H8O88Se24Si17", "method": "A stack is periodic, with one perfect trigonal prismatic sheet of 12 formula units between the two faces of a film of the insulator. The film was melted and quenched alone by the learned potential PET-MAD, with every mass set to 25 u, and four hydrogens on each face, which extra anions balance (two H₂O in an oxide). Restraints kept it within 21 Å, the anions apart, and each hydrogen on an anion near its face. That potential, with D3's dispersion, laid the sheet on the film and set the stack's height. Then r²SCAN+rVV10 relaxed its atoms for up to about eight steps at Γ, and r²SCAN at one other k-point lined up the sheet and the film's middle by the potentials at their atoms. The insulator's edges are medians over 6 cells of the glass alone, which PET-MAD quenched and r²SCAN relaxed. They are from PBE0 with 1/ε∞ of exact exchange, in one snapshot of PET-MAD's zero-point and 300 K vibrations. The sheet is cut from the 2H crystal, as r²SCAN+rVV10 relaxes that. Its edges are the free sheet's in HSE06, each moved as spin–orbit coupling moves r²SCAN's. The code is our DFT code, but for the crystal, the spin–orbit shifts and the glass's ε∞, which are VASP's.", "check_against_measurements": {"summary": "This method failed its check, against 20 barriers for holes by photoemission on MoS₂ and WS₂ of one or more layers. A change of insulator was 1.31 eV off (root mean square), where 0.5 was allowed and predicting no change gives 1.28. The values were 1.0 eV off, and the worst, one each of TiO₂ and ZnO, 2.5 eV. Three changes of channel on silica were 0.95 eV off, against 0.57. Six conduction edges by internal photoemission were from 0.4 eV too low to 1.4 eV too high. These figures are from before hydrogen was tethered to the anions in the melt. The channel's gap, which the barrier for electrons subtracts, is unchecked, as are the density, the permittivity and the bonds.", "properties": {}}, "caveats": ["The barriers rest on the dipoles of the film's faces, which the potential and the assumed amount of hydrogen set, and the standard errors leave that out. The potential feels no long-range field, and nothing keeps a film unpolarised. So a stack's barriers are for the film's middle, between faces whose own can differ by 2 eV. An insulator that is grown on a sheet may meet it quite differently, and its screening of the sheet's gap isn't included.", "A stack has a gap if r²SCAN gives it over 0.3 eV at its one k-point. The others are averaged in, and the mean is unsound if they are the majority.", "By our own rule, a cell is partly crystallised if its cations' strongest Bragg peak is over half a perfect crystal's. Glassy ones have 0.15 to 0.4 of it, and some lie between.", "The hybrid's gaps of these glasses can miss those of real films by about 2 eV either way. Silica's is 9.9 eV against a measured 8.9 (Afanas'ev and Stesmans, 2000).", "The quick quench leaves defects in some films, such as molecules of water, or silicon with under four anions."], "this_stack": {"electron_barrier_ev": 0.99, "hole_barrier_ev": 3.974, "r2scan_gap_at_one_k_point_ev": 2.251}, "mean_of_all_stacks": {"electron_barrier_ev": 1.179, "hole_barrier_ev": 3.785, "percent_with_a_gap": 100.0}, "partly_crystallised": false, "strongest_bragg_peak_of_the_cations": 0.216, "closest_pair_across_without_hydrogen": {"atoms": "Se–O", "angstrom": 2.95}, "hydrogens_on_no_anion": 0, "oxygens_with_two_or_more_hydrogens": 1, "silicons_with_under_four_anions": 0, "quench_ps": 13.8, "structure_from_learned_potential": {"lattice_angstrom": [[11.424, 0.0, 0.0], [-5.712, 9.894, 0.0], [0.0, 0.0, 24.616]], "sites_fractional": [["W", 0.1608, 0.6679, 0.0577], ["Se", 0.8305, 0.3356, 0.9899], ["Se", 0.8289, 0.3369, 0.1248], ["W", 0.3295, 0.0039, 0.0565], ["Se", 0.9964, 0.6696, 0.9891], ["Se", 0.9947, 0.6708, 0.1243], ["W", 0.1622, 0.1707, 0.0567], ["Se", 0.8292, 0.8378, 0.989], ["Se", 0.8305, 0.8358, 0.1238], ["W", 0.3289, 0.5035, 0.0576], ["Se", 0.9946, 0.1694, 0.9899], ["Se", 0.9964, 0.1691, 0.1253], ["W", 0.4948, 0.8354, 0.0573], ["Se", 0.1621, 0.502, 0.99], ["Se", 0.1626, 0.5032, 0.1255], ["W", 0.4966, 0.337, 0.057], ["Se", 0.1631, 0.0044, 0.9888], ["Se", 0.1634, 0.0044, 0.123], ["W", 0.6627, 0.6705, 0.0565], ["Se", 0.3298, 0.3375, 0.9897], ["Se", 0.3295, 0.3363, 0.1248], ["W", 0.8297, 0.0032, 0.0576], ["Se", 0.4949, 0.6698, 0.9895], ["Se", 0.4965, 0.6699, 0.1246], ["W", 0.6627, 0.1705, 0.0573], ["Se", 0.3266, 0.8335, 0.9908], ["Se", 0.3278, 0.8373, 0.1241], ["W", 0.8297, 0.5031, 0.0567], ["Se", 0.4968, 0.1701, 0.9893], ["Se", 0.4954, 0.1702, 0.1245], ["W", 0.9961, 0.8371, 0.0562], ["Se", 0.6628, 0.5032, 0.9892], ["Se", 0.6637, 0.5042, 0.1237], ["W", 0.9962, 0.336, 0.0579], ["Se", 0.6628, 0.0028, 0.9904], ["Se", 0.661, 0.0033, 0.1246], ["O", 0.3281, 0.9985, 0.6764], ["O", 0.8609, 0.3974, 0.6643], ["Zr", 0.3042, 0.0417, 0.7632], ["O", 0.5689, 0.8057, 0.3223], ["Si", 0.0701, 0.1124, 0.6227], ["O", 0.5768, 0.6798, 0.7174], ["O", 0.7325, 0.5199, 0.373], ["O", 0.7922, 0.7096, 0.6536], ["O", 0.9685, 0.4336, 0.538], ["O", 0.4761, 0.384, 0.4512], ["O", 0.8354, 0.1692, 0.488], ["O", 0.1898, 0.9281, 0.4382], ["O", 0.4582, 0.6947, 0.8083], ["O", 0.218, 0.448, 0.5375], ["Zr", 0.1334, 0.3835, 0.7147], ["Zr", 0.4752, 0.9411, 0.6911], ["O", 0.7802, 0.369, 0.3074], ["O", 0.1122, 0.9041, 0.749], ["O", 0.3697, 0.8663, 0.4436], ["O", 0.7399, 0.3565, 0.7623], ["O", 0.4879, 0.4258, 0.3389], ["O", 0.4694, 0.2046, 0.6052], ["O", 0.9953, 0.6572, 0.3537], ["O", 0.9787, 0.0428, 0.8287], ["O", 0.2758, 0.679, 0.3625], ["O", 0.8742, 0.7784, 0.8398], ["O", 0.8149, 0.6354, 0.2648], ["O", 0.9283, 0.6353, 0.5413], ["Zr", 0.1501, 0.0601, 0.5114], ["O", 0.0231, 0.4245, 0.3338], ["Si", 0.3625, 0.998, 0.3082], ["Zr", 0.5488, 0.901, 0.823], ["O", 0.0435, 0.5956, 0.4489], ["Zr", 0.8747, 0.4631, 0.3841], ["Zr", 0.6444, 0.7913, 0.4996], ["O", 0.7145, 0.8904, 0.6541], ["O", 0.7472, 0.7617, 0.4378], ["Zr", 0.1981, 0.5665, 0.2918], ["O", 0.6426, 0.4271, 0.6642], ["Si", 0.3448, 0.9889, 0.4603], ["O", 0.7017, 0.3283, 0.8692], ["O", 0.3252, 0.2556, 0.5281], ["Zr", 0.5561, 0.3722, 0.7363], ["O", 0.6612, 0.956, 0.4307], ["O", 0.2796, 0.4671, 0.2568], ["O", 0.3175, 0.5182, 0.7314], ["O", 0.06, 0.23, 0.6544], ["Zr", 0.6736, 0.4612, 0.2919], ["Si", 0.1288, 0.1713, 0.82], ["O", 0.8006, 0.4382, 0.4619], ["O", 0.53, 0.391, 0.2351], ["O", 0.1864, 0.1729, 0.4318], ["Si", 0.735, 0.1114, 0.5409], ["Si", 0.8849, 0.4455, 0.7268], ["O", 0.5036, 0.4821, 0.7798], ["Zr", 0.5466, 0.9253, 0.2677], ["O", 0.8242, 0.8683, 0.7492], ["O", 0.8265, 0.1995, 0.5925], ["O", 0.0516, 0.146, 0.56], ["O", 0.0492, 0.0189, 0.3475], ["O", 0.195, 0.1549, 0.2499], ["Zr", 0.6666, 0.5575, 0.5916], ["O", 0.6212, 0.1571, 0.5399], ["Si", 0.658, 0.2423, 0.8126], ["Si", 0.1033, 0.1432, 0.3024], ["O", 0.509, 0.2127, 0.791], ["O", 0.154, 0.2686, 0.8728], ["Si", 0.9326, 0.5242, 0.4999], ["Si", 0.0669, 0.7536, 0.5726], ["O", 0.2087, 0.8743, 0.3234], ["Zr", 0.8606, 0.231, 0.3132], ["Zr", 0.2968, 0.6512, 0.5865], ["O", 0.9621, 0.958, 0.6403], ["O", 0.154, 0.4863, 0.6349], ["O", 0.9811, 0.9768, 0.4634], ["O", 0.3833, 0.1433, 0.3274], ["O", 0.3669, 0.7379, 0.2456], ["O", 0.6672, 0.3998, 0.5579], ["Zr", 0.9689, 0.7706, 0.7027], ["O", 0.6058, 0.1282, 0.6713], ["O", 0.4684, 0.9609, 0.3407], ["Si", 0.3516, 0.138, 0.6488], ["Zr", 0.0174, 0.7379, 0.2749], ["O", 0.3759, 0.2228, 0.7064], ["O", 0.4449, 0.1427, 0.4367], ["Zr", 0.3675, 0.2535, 0.388], ["Si", 0.8088, 0.8448, 0.6229], ["O", 0.2127, 0.1182, 0.6247], ["Zr", 0.1657, 0.7571, 0.3987], ["O", 0.1308, 0.2465, 0.7642], ["O", 0.9807, 0.164, 0.2835], ["Si", 0.0301, 0.0644, 0.4092], ["O", 0.3997, 0.7824, 0.6435], ["O", 0.4505, 0.6804, 0.5366], ["Zr", 0.3989, 0.4657, 0.5204], ["O", 0.2252, 0.2722, 0.337], ["O", 0.924, 0.1199, 0.396], ["O", 0.0516, 0.7446, 0.6382], ["Zr", 0.6225, 0.5779, 0.4201], ["O", 0.05, 0.8935, 0.2316], ["O", 0.7153, 0.8889, 0.8423], ["Zr", 0.4829, 0.8067, 0.3895], ["Si", 0.8482, 0.8985, 0.8175], ["O", 0.4006, 0.9317, 0.769], ["O", 0.0028, 0.4235, 0.7508], ["O", 0.2394, 0.1222, 0.8188], ["Si", 0.4597, 0.5947, 0.7632], ["O", 0.7633, 0.7821, 0.5638], ["O", 0.9123, 0.5973, 0.7368], ["O", 0.4879, 0.6531, 0.4309], ["O", 0.0939, 0.6278, 0.2475], ["O", 0.6694, 0.112, 0.818], ["O", 0.6117, 0.5834, 0.508], ["O", 0.7138, 0.881, 0.2314], ["O", 0.456, 0.9193, 0.8873], ["O", 0.7772, 0.2192, 0.3894], ["O", 0.6756, 0.9531, 0.544], ["O", 0.1898, 0.728, 0.5558], ["O", 0.0784, 0.8927, 0.5532], ["O", 0.6163, 0.9211, 0.7397], ["Si", 0.6848, 0.8382, 0.7168], ["O", 0.3374, 0.0326, 0.5221], ["O", 0.4728, 0.4859, 0.5955], ["Zr", 0.692, 0.2795, 0.6202], ["O", 0.7137, 0.1066, 0.2664], ["Zr", 0.0421, 0.3387, 0.5798], ["O", 0.4119, 0.9941, 0.2473], ["Zr", 0.4961, 0.2397, 0.5184], ["Si", 0.7914, 0.1092, 0.4276], ["Zr", 0.3545, 0.3482, 0.2667], ["H", 0.3168, 0.7658, 0.2224], ["H", 0.117, 0.9898, 0.2304], ["H", 0.8006, 0.9622, 0.2368], ["H", 0.7188, 0.81, 0.2508], ["H", 0.9677, 0.802, 0.8402], ["H", 0.4682, 0.0021, 0.9024], ["H", 0.2423, 0.3471, 0.8749], ["H", 0.7167, 0.4188, 0.8686]]}, "structure_after_r2scan": {"lattice_angstrom": [[11.424, 0.0, 0.0], [-5.712, 9.894, 0.0], [0.0, 0.0, 24.616]], "sites_fractional": [["W", 0.1571, 0.6695, 0.0578], ["Se", 0.8272, 0.3374, 0.9899], ["Se", 0.8256, 0.339, 0.1257], ["W", 0.3267, 0.0059, 0.0566], ["Se", 0.993, 0.6708, 0.9887], ["Se", 0.9912, 0.6723, 0.1248], ["W", 0.1585, 0.172, 0.0569], ["Se", 0.8264, 0.8399, 0.9888], ["Se", 0.828, 0.8368, 0.124], ["W", 0.3265, 0.5062, 0.0578], ["Se", 0.9911, 0.171, 0.9896], ["Se", 0.9929, 0.1706, 0.1261], ["W", 0.4918, 0.8372, 0.0575], ["Se", 0.1585, 0.5035, 0.99], ["Se", 0.1592, 0.5045, 0.126], ["W", 0.4936, 0.3383, 0.0571], ["Se", 0.1603, 0.0067, 0.9883], ["Se", 0.1605, 0.0059, 0.1233], ["W", 0.6594, 0.6719, 0.0563], ["Se", 0.3266, 0.3397, 0.99], ["Se", 0.3264, 0.3382, 0.1252], ["W", 0.8262, 0.005, 0.0579], ["Se", 0.4918, 0.672, 0.989], ["Se", 0.4944, 0.6718, 0.1254], ["W", 0.6589, 0.1721, 0.0576], ["Se", 0.323, 0.8347, 0.9904], ["Se", 0.3241, 0.8385, 0.1246], ["W", 0.8263, 0.505, 0.0568], ["Se", 0.4937, 0.1719, 0.9889], ["Se", 0.492, 0.1719, 0.1253], ["W", 0.9937, 0.8386, 0.0561], ["Se", 0.6596, 0.5047, 0.9887], ["Se", 0.6605, 0.5061, 0.1242], ["W", 0.9926, 0.3372, 0.0582], ["Se", 0.6596, 0.0048, 0.9902], ["Se", 0.6574, 0.0051, 0.1253], ["O", 0.3323, 0.0022, 0.6757], ["O", 0.8652, 0.3981, 0.6645], ["Zr", 0.3074, 0.0453, 0.7633], ["O", 0.5651, 0.799, 0.323], ["Si", 0.0717, 0.1139, 0.6226], ["O", 0.5798, 0.6791, 0.718], ["O", 0.7335, 0.5195, 0.3721], ["O", 0.7919, 0.7102, 0.6534], ["O", 0.9695, 0.4349, 0.5382], ["O", 0.478, 0.3834, 0.4512], ["O", 0.8367, 0.1688, 0.4881], ["O", 0.1942, 0.9322, 0.4379], ["O", 0.4589, 0.6971, 0.808], ["O", 0.2196, 0.4493, 0.538], ["Zr", 0.136, 0.3831, 0.7153], ["Zr", 0.4759, 0.9425, 0.691], ["O", 0.7809, 0.3667, 0.3082], ["O", 0.1167, 0.9159, 0.7449], ["O", 0.3707, 0.8658, 0.4445], ["O", 0.7437, 0.3596, 0.7618], ["O", 0.4874, 0.4212, 0.3381], ["O", 0.4721, 0.2079, 0.605], ["O", 0.996, 0.6574, 0.3538], ["O", 0.9826, 0.041, 0.8284], ["O", 0.275, 0.6762, 0.3644], ["O", 0.8776, 0.7741, 0.8284], ["O", 0.8119, 0.6302, 0.2646], ["O", 0.9285, 0.6362, 0.5422], ["Zr", 0.1529, 0.0617, 0.5112], ["O", 0.0219, 0.4239, 0.3364], ["Si", 0.3628, 0.9946, 0.3081], ["Zr", 0.5519, 0.9041, 0.823], ["O", 0.0448, 0.5998, 0.4497], ["Zr", 0.8753, 0.4634, 0.384], ["Zr", 0.6459, 0.7916, 0.4996], ["O", 0.7126, 0.8883, 0.6527], ["O", 0.7483, 0.7613, 0.4377], ["Zr", 0.1974, 0.5639, 0.2927], ["O", 0.6466, 0.4293, 0.6639], ["Si", 0.3484, 0.9901, 0.4607], ["O", 0.6999, 0.3192, 0.8692], ["O", 0.3272, 0.2574, 0.5279], ["Zr", 0.56, 0.3764, 0.7364], ["O", 0.662, 0.9535, 0.4313], ["O", 0.277, 0.4636, 0.2584], ["O", 0.3204, 0.5193, 0.7311], ["O", 0.0615, 0.2315, 0.6542], ["Zr", 0.6716, 0.4554, 0.2911], ["Si", 0.1318, 0.1713, 0.8201], ["O", 0.802, 0.4391, 0.4621], ["O", 0.5282, 0.3844, 0.2349], ["O", 0.1868, 0.1745, 0.4317], ["Si", 0.7372, 0.1121, 0.5412], ["Si", 0.8894, 0.4474, 0.727], ["O", 0.5039, 0.4823, 0.7811], ["Zr", 0.5465, 0.9203, 0.2674], ["O", 0.8271, 0.8731, 0.7464], ["O", 0.8295, 0.2003, 0.5926], ["O", 0.0539, 0.1474, 0.5598], ["O", 0.0489, 0.0175, 0.348], ["O", 0.1938, 0.1513, 0.2497], ["Zr", 0.6673, 0.5579, 0.5913], ["O", 0.6237, 0.1579, 0.5407], ["Si", 0.661, 0.2418, 0.8111], ["Si", 0.1026, 0.1404, 0.3022], ["O", 0.513, 0.2148, 0.7892], ["O", 0.1556, 0.2702, 0.8717], ["Si", 0.9339, 0.5263, 0.5002], ["Si", 0.0667, 0.7546, 0.5742], ["O", 0.2088, 0.8709, 0.3228], ["Zr", 0.8607, 0.2292, 0.3139], ["Zr", 0.2983, 0.6511, 0.5873], ["O", 0.962, 0.9601, 0.6396], ["O", 0.1558, 0.487, 0.6354], ["O", 0.9825, 0.9777, 0.4639], ["O", 0.3812, 0.1384, 0.3283], ["O", 0.3638, 0.7348, 0.2473], ["O", 0.6695, 0.4009, 0.5576], ["Zr", 0.9662, 0.7732, 0.7052], ["O", 0.6089, 0.1295, 0.6708], ["O", 0.4659, 0.9553, 0.3414], ["Si", 0.3545, 0.1415, 0.6487], ["Zr", 0.0137, 0.7313, 0.2738], ["O", 0.3799, 0.2275, 0.7059], ["O", 0.4497, 0.1442, 0.4373], ["Zr", 0.3683, 0.2525, 0.3874], ["Si", 0.8098, 0.8453, 0.6222], ["O", 0.2143, 0.1201, 0.625], ["Zr", 0.1666, 0.759, 0.3983], ["O", 0.1331, 0.2436, 0.7633], ["O", 0.9818, 0.1641, 0.2838], ["Si", 0.0308, 0.0647, 0.4094], ["O", 0.4011, 0.7817, 0.644], ["O", 0.4525, 0.6811, 0.5364], ["Zr", 0.4001, 0.4683, 0.5188], ["O", 0.2259, 0.269, 0.3365], ["O", 0.9235, 0.1188, 0.3961], ["O", 0.0483, 0.7474, 0.6395], ["Zr", 0.6256, 0.5768, 0.4202], ["O", 0.0486, 0.8899, 0.2329], ["O", 0.7187, 0.8892, 0.8398], ["Zr", 0.4808, 0.8026, 0.3898], ["Si", 0.8515, 0.8996, 0.8146], ["O", 0.4019, 0.9336, 0.7684], ["O", 0.0063, 0.4239, 0.7516], ["O", 0.2448, 0.1247, 0.8196], ["Si", 0.4615, 0.5957, 0.7639], ["O", 0.7652, 0.7821, 0.5631], ["O", 0.9185, 0.5997, 0.7369], ["O", 0.4871, 0.6485, 0.4318], ["O", 0.0909, 0.6208, 0.2483], ["O", 0.6759, 0.1131, 0.8125], ["O", 0.6142, 0.5836, 0.508], ["O", 0.7115, 0.8791, 0.2307], ["O", 0.4638, 0.9318, 0.8856], ["O", 0.7747, 0.2163, 0.39], ["O", 0.6784, 0.9536, 0.5444], ["O", 0.1896, 0.728, 0.5582], ["O", 0.0816, 0.8945, 0.5532], ["O", 0.6149, 0.9194, 0.7388], ["Si", 0.6844, 0.8383, 0.7156], ["O", 0.3404, 0.0349, 0.5224], ["O", 0.4735, 0.4873, 0.5946], ["Zr", 0.6951, 0.2813, 0.6206], ["O", 0.7118, 0.102, 0.2692], ["Zr", 0.0439, 0.3404, 0.5801], ["O", 0.4162, 0.994, 0.2478], ["Zr", 0.4989, 0.2421, 0.5181], ["Si", 0.7908, 0.1076, 0.4279], ["Zr", 0.3522, 0.344, 0.2647], ["H", 0.3149, 0.7586, 0.2216], ["H", 0.1166, 0.9853, 0.2295], ["H", 0.7996, 0.9604, 0.2325], ["H", 0.7232, 0.8066, 0.245], ["H", 0.9525, 0.7925, 0.8515], ["H", 0.4589, 0.0048, 0.9028], ["H", 0.2477, 0.3373, 0.8792], ["H", 0.691, 0.3976, 0.8749]]}, "definitions": "The barrier for holes is the channel's valence edge less the insulator's, and that for electrons is the insulator's conduction edge less the channel's. By our own rule, the glass's valence edge passes over one filled level for every 20 anions, which in oxides usually puts it 0.2 to 0.7 eV under the highest, and with nitrogen can put it further. Its conduction edge passes over up to as many empty levels that are spread over fewer than ten atoms.", "run_times": ["r²SCAN and HSE06 on the channel in our DFT code, 2 runs (3 to 12 atoms): 24 to 45 s each on 16 vCPUs (AMD EPYC, Intel Xeon).", "melt, quench and vibrations of the glass with PET-MAD, 6 runs (105 atoms): 1,181 to 1,304 s each on 4 vCPUs (Intel Xeon).", "r²SCAN relaxation of the glass in our DFT code, 6 runs (105 atoms): 92 to 478 s each on 16 vCPUs (AMD EPYC, Intel Xeon).", "levels of the glass in our DFT code, once with HSE06 and twice with dielectric-dependent PBE0, 6 runs (105 atoms): 206 to 408 s each on 16 vCPUs (AMD EPYC, Intel Xeon).", "melt and quench of the film with PET-MAD, 16 runs (138 atoms): 1,453 to 2,209 s each on 4 vCPUs (AMD EPYC, Intel Xeon).", "relaxation of the sheet on the film with PET-MAD and D3, 16 runs (174 atoms): 451 to 683 s each on 4 vCPUs (AMD EPYC).", "r²SCAN+rVV10 relaxation of the stack in our DFT code, 16 runs (174 atoms): 61 to 238 s each on 16 vCPUs (AMD EPYC, Intel Xeon)."]}